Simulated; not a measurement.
{"title": "The residual resistivity of Al5W (space group P6_322) with W on sites of Al, 6.2 for each 100 of all its sites, which is 8% of its Al sites", "composition, at.%": {"Al": 77.1, "W": 22.9}, "the perfect crystal": "Al5W (space group P6_322), P6_322 (182)", "series": ["The residual resistivity of Al5W (space group P6_322) with W on sites of Al", "The residual resistivity of Al5W (space group P6_322) with defects, about 6 for each 100 of all the crystal's sites", "The residual resistivity of aluminides with the other element on sites of Al, about 6 for each 100 of all the crystal's sites"], "method": "The Kubo–Greenwood formula, summed by our own script on the levels and velocities of plane-wave PAW DFT in VASP 6.6.1, in r²SCAN, PBEsol and LDA, all on structures that PBEsol relaxed at 400 eV on 2×2×2 k-points. Each method has one self-consistent run on each cell, on 8 other inequivalent k-points, at 400 eV, with a Gaussian smearing of 0.1 eV and the PBE PAW datasets Al and W. The runs have no spin, and no moments were tried. A periodic cell conducts perfectly by itself, so each one's conductivity, as a mean over directions, was summed with an added scattering rate η of 0.1 to 0.5 eV (a Lorentzian's half width), and fitted to 1/(ρ + aη) + cη. The result is the cells' mean ρ, and the extrapolation is our own. The atoms are at rest, so it leaves out phonons, as well as grain boundaries, surfaces, spin–orbit coupling and localisation beyond the cell.", "structures found by": "Three supercells of different shapes each had 160 Al and 32 W sites. In each, 12 random Al atoms were replaced by W. Each cell was shaken and relaxed on the learned potential PET-MAD, and PBEsol then relaxed its atoms and its cell. The disorder is frozen in, and wasn't annealed. We didn't calculate whether the crystal would hold so much, or would hold it in this form, so a real film may instead have other defects, clusters or a second phase.", "our tests": "We compared about 680 of our results with about 3 defects for each 100 sites, in PBEsol, with the dilute limit by another method and program, which they needn't match exactly. In hosts with ample carriers, about 530 defects with no spin gave a median of 0.99 times that limit, with four fifths between 0.78 and 1.22 times, and all between 0.3 and 2.5. Another 70 weak scatterers, whose limit is under 5 µΩ·cm, gave 0.8 to 2.3 times, and 34 that were run with spin 0.2 to 1.9. In semimetals and other hosts with few carriers, 46 gave 0.1 to 3.3 times. That leaves out the cases that we call unresolved and ten whose guests lay in another place, and no larger amount was compared. The functionals share these errors, so their spread is no bound on them.", "lab check": "This method narrowly passed its lab check on crystals. r²SCAN (or PBEsol, for three with moments) was off by a factor of 1.32 on average, where our limit for passing is 1.35, against the measured residual resistivities of 21 crystals with 2 to 26% of vacancies or solutes. It gave 0.6 to 1.3 times the measured value, but 3.5 times for one nitride whose perfect crystal is unstable. It put in the right order all ten pairs that differ only in amount, and whose measured values differ by over 20%. None had interstitials or exchanged atoms, and none was of NiAl, TiN, Ru, Mo, Rh or Ir.", "results": {"r²SCAN": {"the residual resistivity, in µΩ·cm": 241, "the same from each cell alone, µΩ·cm": [239, 252, 234], "the same from η of 0.2 to 0.6 eV, µΩ·cm": 243, "the same for the perfect crystal, which should give zero, µΩ·cm": 1.3, "states at the Fermi level, per eV and atom": 0.28, "the perfect crystal's states there": 0.16}, "PBEsol": {"the residual resistivity, in µΩ·cm": 238, "the same from each cell alone, µΩ·cm": [238, 246, 231], "the same from η of 0.2 to 0.6 eV, µΩ·cm": 238, "the same for the perfect crystal, which should give zero, µΩ·cm": 1.6, "states at the Fermi level, per eV and atom": 0.3, "the perfect crystal's states there": 0.17}, "LDA": {"the residual resistivity, in µΩ·cm": 239, "the same from each cell alone, µΩ·cm": [238, 245, 232], "the same from η of 0.2 to 0.6 eV, µΩ·cm": 238, "the same for the perfect crystal, which should give zero, µΩ·cm": 1.6, "states at the Fermi level, per eV and atom": 0.3, "the perfect crystal's states there": 0.17}}, "the methods' range, as % of their mean": 1, "the resistivity over the number of defects for each 100 of all the sites, µΩ·cm": {"r²SCAN": 39, "PBEsol": 38, "LDA": 38}, "each element's rough share of the states at the Fermi level within the atoms' spheres, in r²SCAN, %": {"Al": 18, "W": 82}, "the relaxed cells, in PBEsol": {"density, g/cm³": 6.9, "the perfect crystal's density, g/cm³": 5.83, "swelling over the perfect crystal with as many sites, % by volume (unsure by 0.5 points or more)": 0.1, "the largest principal strain of any cell against the perfect crystal, at equal volumes, % (unsure by up to 2 points)": 1.0, "rms move of the atoms from their sites, Å": 0.08, "shortest and typical distance from an atom of the first element to the nearest of the second, Å": {"W–W": [2.58, 2.78], "W–Al": [2.62, 2.7], "Al–Al": [2.63, 2.72]}}, "the first cell": {"vectors, Å": [[4.821, -8.455, -8.918], [4.862, -8.386, 8.874], [-14.549, -8.435, -0.066]], "atoms, Å": [["Al", -7.26, -12.63, -2.29], ["Al", -2.43, -21.05, 2.1], ["Al", -7.29, -9.84, -2.3], ["Al", 0.06, -19.65, 2.09], ["Al", -1.66, -19.67, -0.13], ["Al", -8.16, -11.26, -4.5], ["Al", -5.68, -12.64, -4.53], ["Al", 0.76, -21.01, -0.09], ["Al", -4.1, -18.3, -0.06], ["Al", -5.68, -9.89, -4.53], ["Al", -4.86, -16.79, 6.6], ["Al", -4.86, -16.86, 2.16], ["Al", -4.84, -14.0, 6.61], ["Al", -2.42, -15.44, 2.14], ["Al", -4.05, -15.44, -0.09], ["Al", -5.74, -15.39, 4.38], ["Al", -3.22, -16.84, 4.38], ["Al", -1.7, -16.86, -0.1], ["Al", -6.49, -14.08, -0.09], ["Al", -3.27, -14.04, 4.37], ["Al", -7.29, -12.65, 6.55], ["Al", -7.27, -12.6, 2.07], ["Al", -2.49, -18.29, -2.35], ["Al", -4.84, -11.21, 2.14], ["Al", -6.43, -11.18, -0.1], ["Al", -8.09, -11.25, 4.31], ["Al", -5.69, -12.64, 4.37], ["Al", -4.06, -12.65, -0.07], ["Al", -8.86, -9.82, -0.07], ["Al", -5.67, -9.84, 4.35], ["Al", -4.88, -16.86, -2.3], ["Al", -9.69, -8.42, 2.15], ["Al", -4.85, -14.05, -2.31], ["Al", -7.24, -7.0, 2.16], ["Al", -8.87, -6.99, -0.05], ["Al", -5.69, -15.42, -4.53], ["Al", -3.25, -16.86, -4.57], ["Al", -6.46, -8.4, -0.08], ["Al", -1.64, -22.47, -0.11], ["Al", -3.26, -14.08, -4.52], ["Al", -4.86, -8.45, -2.3], ["Al", 0.04, -16.85, 2.15], ["Al", -0.03, -14.04, 6.6], ["Al", 2.42, -15.41, 2.19], ["Al", 0.78, -15.43, -0.02], ["Al", -0.82, -15.43, 4.37], ["Al", -3.23, -8.47, -4.51], ["Al", 3.1, -16.88, 0.0], ["Al", -1.6, -14.01, -0.04], ["Al", 1.58, -14.05, 4.41], ["Al", -2.44, -12.64, 6.59], ["Al", -2.41, -12.62, 2.14], ["Al", 2.37, -18.27, -2.26], ["Al", 0.04, -11.23, 2.21], ["Al", -1.49, -11.15, -0.08], ["Al", -3.22, -11.21, 4.36], ["Al", -0.8, -12.64, 4.4], ["Al", 0.84, -12.53, 0.0], ["Al", -3.96, -9.83, -0.09], ["Al", -0.78, -9.84, 4.43], ["Al", -4.8, -8.41, 2.09], ["Al", 0.0, -14.05, -2.28], ["Al", -2.39, -7.04, 2.17], ["Al", -3.94, -6.95, -0.11], ["Al", -0.82, -15.45, -4.56], ["Al", -3.18, -8.42, 4.4], ["Al", -1.56, -8.31, -0.07], ["Al", -6.44, -5.6, -0.06], ["Al", 1.62, -14.07, -4.54], ["Al", -2.43, -12.64, -2.28], ["Al", -2.44, -12.68, -6.73], ["Al", -2.43, -9.83, -2.29], ["Al", -0.02, -11.26, -6.73], ["Al", 3.08, -19.59, -0.06], ["Al", -3.26, -11.25, -4.5], ["Al", -0.83, -12.66, -4.55], ["Al", -4.08, -4.22, -0.05], ["Al", -0.8, -9.86, -4.47], ["Al", 0.0, -8.51, -2.22], ["Al", -0.03, -8.45, -6.67], ["Al", -0.04, -5.72, -2.17], ["Al", 7.24, -15.45, 2.17], ["Al", 5.6, -15.44, -0.01], ["Al", -0.8, -7.03, -4.46], ["Al", 1.64, -8.42, -4.45], ["Al", 8.04, -16.87, 0.0], ["Al", 3.19, -14.08, -0.04], ["Al", 1.59, -5.63, -4.49], ["Al", -2.48, -4.31, -2.2], ["Al", 2.38, -12.6, 2.26], ["Al", 2.39, -9.86, 6.74], ["Al", 4.86, -11.19, 2.23], ["Al", 1.61, -11.18, 4.51], ["Al", 4.04, -12.61, 4.46], ["Al", 5.66, -12.61, -0.02], ["Al", 4.08, -9.82, 4.54], ["Al", 4.8, -16.88, -2.24], ["Al", 0.07, -8.38, 2.28], ["Al", 4.87, -14.05, -2.27], ["Al", 2.45, -7.01, 2.21], ["Al", 0.82, -7.05, -0.01], ["Al", -0.76, -7.0, 4.45], ["Al", 1.73, -8.35, 4.53], ["Al", 1.8, -5.63, 4.45], ["Al", 2.39, -12.6, -6.71], ["Al", 2.39, -9.88, -2.14], ["Al", 4.87, -11.24, -6.65], ["Al", -1.6, -2.8, 0.08], ["Al", 1.64, -11.21, -4.47], ["Al", 4.09, -12.66, -4.46], ["Al", 0.81, -4.23, 0.02], ["Al", 5.6, -18.27, -0.02], ["Al", 4.03, -9.81, -4.46], ["Al", 2.39, -4.19, -2.2], ["Al", 7.25, -12.67, 2.2], ["Al", -7.32, -18.18, 6.63], ["Al", -6.48, -19.68, -0.09], ["Al", -8.08, -19.62, 4.44], ["Al", -4.11, -21.05, -0.12], ["Al", 5.51, -9.87, 0.0], ["Al", -5.68, -18.24, 4.43], ["Al", 4.8, -8.42, 6.67], ["Al", -9.68, -16.87, 2.13], ["Al", -9.74, -14.05, 6.5], ["Al", -7.29, -15.48, 2.12], ["Al", -8.93, -15.48, -0.17], ["Al", -8.06, -16.78, 4.35], ["Al", -6.53, -16.87, -0.11], ["Al", 3.22, -5.69, -0.07], ["Al", 7.25, -12.64, -2.26], ["Al", 2.45, -4.26, 2.2], ["Al", -7.37, -18.25, -2.28], ["Al", -9.65, -11.23, 2.15], ["Al", -11.29, -11.22, -0.05], ["Al", -8.07, -19.69, -4.5], ["Al", -8.93, -12.64, -0.13], ["Al", 0.81, -1.44, 0.03], ["Al", -5.67, -18.25, -4.53], ["Al", 4.81, -8.4, -2.25], ["Al", -9.7, -16.87, -6.77], ["Al", -9.69, -14.0, -2.39], ["Al", -7.3, -15.47, -6.75], ["Al", -4.06, -23.85, -0.14], ["Al", -10.53, -15.38, -4.6], ["Al", -8.09, -16.85, -4.52], ["Al", -11.33, -8.44, -0.05], ["Al", 8.07, -14.09, -0.06], ["Al", -8.17, -14.03, -4.54], ["W", -2.46, -18.28, 2.13], ["W", -4.84, -11.24, -2.29], ["W", -4.88, -14.05, 2.16], ["W", -2.43, -15.44, 6.59], ["W", -7.23, -9.79, 2.12], ["W", -4.84, -11.23, 6.55], ["W", -4.87, -14.08, -6.75], ["W", -2.39, -15.46, -2.31], ["W", -0.03, -14.03, 2.2], ["W", -2.49, -7.09, -2.38], ["W", -2.37, -9.82, 2.17], ["W", -0.06, -11.21, 6.65], ["W", -0.04, -16.84, -2.34], ["W", -4.78, -5.62, 2.17], ["W", 2.4, -15.41, -2.28], ["W", 0.58, -18.22, -0.17], ["W", -2.38, -9.86, -6.62], ["W", 0.0, -11.34, -2.35], ["W", 4.81, -13.98, 2.16], ["W", 2.46, -6.99, -2.31], ["W", 3.29, -11.4, 0.04], ["W", 0.92, -9.78, 0.15], ["W", 2.47, -9.78, 2.43], ["W", -0.06, -2.88, -2.14], ["W", 3.15, -8.45, 0.03], ["W", -1.53, -5.52, 0.12], ["W", -0.02, -5.6, 2.25], ["W", 7.19, -15.49, -2.15], ["W", 2.4, -12.69, -2.28], ["W", 2.42, -9.84, -6.66], ["W", 4.81, -11.23, -2.27], ["W", -4.91, -19.69, 2.23], ["W", -10.55, -12.6, -4.51], ["W", -7.19, -18.31, 2.13], ["W", -9.71, -11.2, -2.23], ["W", -10.41, -15.47, 4.3], ["W", -8.21, -14.04, 4.2], ["W", -9.68, -14.07, 1.95], ["W", -7.27, -15.4, 6.62], ["W", -10.47, -12.5, 4.35], ["W", -7.28, -18.32, -6.71], ["W", -4.9, -19.66, -2.33], ["W", -4.85, -22.48, 2.01], ["W", -7.27, -15.44, -2.33]]}, "run_times": ["relaxations with the learned potential PET-MAD, and not DFT, 4 runs (192 atoms): 21 to 37 s each on 4 vCPUs (Intel Xeon).", "PBEsol relaxation, in VASP, 4 runs (192 atoms): 365 to 2,121 s each on 32 vCPUs (AMD EPYC).", "r²SCAN single point with optical matrix elements, in VASP, 6 runs (192 atoms): 861 to 1,509 s each on 32 vCPUs (AMD EPYC).", "PBEsol single point with optical matrix elements, in VASP, 6 runs (192 atoms): 641 to 1,054 s each on 32 vCPUs (AMD EPYC, Intel Xeon).", "LDA single point with optical matrix elements, in VASP, 6 runs (192 atoms): 527 to 1,220 s each on 32 vCPUs (AMD EPYC, Intel Xeon)."]}